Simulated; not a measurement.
{"formula": "SrCa5O6", "space_group": "C2/m", "property": "point defect", "of": {"defect": "Ca on Sr's site"}, "method": {"name": "DD-RSH-CAM supercell at one k-point, with the atoms held where r²SCAN left them after a search in PBEsol, and corrected for its size", "program": "VASP 6.6.1, with our DFT code for the band gap and the permittivities, and pydefect 0.10.1 for the correction", "known_error": "This sort of defect wasn't checked systematically, but donors' levels deeper than 0.1 eV were 0.4 eV from measured ones on average, and anion vacancies' 0.2 eV."}, "notes": ["Charges from +2 to −2 were calculated, in a supercell of 60 atoms whose images lie 9.7 Å apart. There, at one mean-value k-point, away from Γ, VASP relaxed 17 defect structures with PBEsol, and then, with r²SCAN, the best at each charge that the defect held. A relaxation stops, often at its first step in the second functional, once it is predicted to gain under 4 meV more in the first or 8 meV in the second, and that gain is counted. One that runs out of steps may have up to 50 meV left. The size correction (after Kumagai and Oba) uses a static permittivity of 15.3 to 15.6 by axis.", "An electron that might trap itself beside it wasn't sought. This Ca has no valence electron left to give once the defect's charge is 0, so at +2 the further holes are on the host's atoms. Only the nearest neighbours are listed, so longer bonds may be left out.", "In our tests on nine oxides of Zn, Cd or main-group metals, DD-RSH-CAM's gap was always wider than the measured one, by 0.7 eV on average. So this gap may be too wide, and levels may lie nearer one edge or both than is given.", "The remaining notes are on the crystal's structure and ground state.", "The gap in r²SCAN is typically 20 to 30% too narrow, by our tests."], "caution": "Some of these results are doubtful; see the notes after them.", "values": {"host_band_gap_eV": 6.92, "stable_charges": null, "transition_levels": [{"charges": "+2/+1", "above_valence_band_eV": null, "below_conduction_band_eV": null}, {"charges": "+1/0", "above_valence_band_eV": null, "below_conduction_band_eV": null}]}, "structure": {"cell": {"a": 5.954, "b": 10.314, "c": 5.949, "beta": 109.48}, "sites": [["Sr", "2a", 0, 0, 0], ["Ca", "2d", 0, 0.5, 0.5], ["Ca", "4g", 0, 0.3334, 0], ["Ca", "4h", 0, 0.1683, 0.5], ["O", "4i", 0.2582, 0, 0.7435], ["O", "8j", 0.2433, 0.3281, 0.7462]], "relaxed_in": "r²SCAN", "starting_structure": "a calculated one from the Alexandria database"}, "ground_state": {"method": "r²SCAN", "program": "our DFT code", "energy_above_hull_meV_per_atom": 19, "magnetic_order": "none"}, "notes_on_the_results": {"notes": ["VASP then ran DD-RSH-CAM on three of the defect's structures and on the perfect cell, with the atoms held. Those are the states that were stable in r²SCAN or might become so, and the hybrid hasn't tested any other charge. The valence-band top is the perfect cell's highest level, moved by r²SCAN's step from its k-point to the true top, and the gap of 6.9 eV is DD-RSH-CAM's by our DFT code. DD-RSH-CAM's share of exact exchange falls from 100% at short range to 28% at long range, which is the inverse of the crystal's electronic permittivity, and is half way between at 0.3 Å.", "The study in r²SCAN has these doubts. A hole traps itself beside it by 0.22 eV, and in the perfect crystal by 0.29 eV, so the defect hardly binds it, and the energy and levels at a charge of +1 aren't counted. The hybrid ran only on its structures, so a level beside a charge of +1 isn't settled here either.", "As the Fermi level rises through the gap, the defect's charge seems to go from +2 to +1, then 0. (+2/+1) isn't settled, and came out 0.32 eV above the valence-band top and 6.60 eV below the conduction-band bottom. (+1/0) isn't settled, and came out 1.08 eV above the valence-band top and 5.83 eV below the conduction-band bottom. No negative state was found to be stable in the gap.", "Counting from the valence-band top, the study from r²SCAN's energies, in HSE06's gap of 5.2 eV, has (+1/0) at 0.22 eV. That puts (+1/0) 4.97 eV below HSE06's conduction-band bottom. That study's energy at a charge of +1 isn't plain r²SCAN's, whose self-interaction tends to spread a carrier. The trapped hole's energy is taken from its orbital, as calculated in the same structure without that carrier. Not all of that study's levels are settled.", "At a charge of 0, it has 6 O at 2.42 Å, where Sr had 6 O at 2.50 Å. At a charge of +1, with one unpaired electron and 89% of the atoms' spin on one O, it has 6 O at 2.27 to 2.55 Å, where Sr had 6 O at 2.50 Å. At a charge of +2, it has 6 O at 2.23 to 2.48 Å, where Sr had 6 O at 2.50 Å, and lies 0.4 Å off the site, and 2 O atoms have moved 1.0 Å towards the defect's site, and two O have formed a bond of 1.56 Å.", "At a charge of +2, DD-RSH-CAM leaves a force of 1.1 eV/Å, net of any in the perfect cell, on an atom, so that state might gain up to some tenths of an eV by relaxing."]}, "run_times": {"this_property": ["Our DFT code, r²SCAN DFPT permittivity and Born charges with their ground state (12 atoms, 60 k-points, further k-points of its own for the field's response): 12 s on 16 vCPUs (AMD EPYC).", "Our DFT code, RPA@r²SCAN dielectric matrix at one q-point with its ground state (12 atoms, 3 k-points, 718 empty bands, 150 eV screening cutoff): 13 s on 16 vCPUs (AMD EPYC).", "Our DFT code, DD-RSH-CAM single point (12 atoms, 36 k-points): 33 s on 16 vCPUs (AMD EPYC).", "Our DFT code, DD-RSH-CAM's screened stand-in single point with band energies (12 atoms, 36 k-points, bands at 1 k-point): 40 s on 16 vCPUs (AMD EPYC).", "Our DFT code, r²SCAN single point (12 atoms, 60 k-points): 9 s on 4 vCPUs (AMD EPYC).", "Our DFT code, HSE06 single point with band energies (12 atoms, 36 k-points, bands at 1 k-point): 34 s on 16 vCPUs (AMD EPYC).", "Our DFT code, r²SCAN single point with band energies (12 atoms, 5×5×5 k-mesh, bands at 4 k-points): 13 s on 4 vCPUs (AMD EPYC).", "Our DFT code, r²SCAN DFPT Γ-point phonons, permittivity and Born charges with their ground state (12 atoms, 60 k-points, further k-points of its own for the field's response): 26 s on 16 vCPUs (AMD EPYC).", "pydefect, finite-size charge corrections, 18 runs: 2 to 4 s each on 4 vCPUs (AMD EPYC), summing to 53 s.", "Its runs, timed or not, include those on the perfect crystal, and the semilocal search for the defect's structures."]}}